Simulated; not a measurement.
{"series": "Guests put into the same voids of amorphous Mo₂C, in which only the guest changes", "guest": "Na", "host": "amorphous Mo₂C", "what": "One extra Na atom, put in turn into each cell's roomiest void and the roomiest that lies 4.5 Å or more from that, and the lowest way that was found out of the place in which it comes to rest. That can be the site of a host atom, which it has pushed away. These are single hops, often uphill or with neighbours moving too, and not a path across the film.", "method": "Plane-wave PAW DFT in our DFT code, in neutral cells at the host's own lattice, with a Gaussian smearing of 0.1 eV and no vibrational terms. r²SCAN relaxed the atoms to about 0.025 eV/Å, and ran climbing-image elastic bands to 0.06, at the one k-point (¼, ¼, ¼) and without the program's default test that a top has only one unstable direction. Its energies are single points with a search for lower electronic states, on a shifted 2×2×2 mesh, with a smooth cutoff centred on 510 eV, and are extrapolated to no smearing. PBEsol and RPBE have the same structures, scaled to the host's volume in that functional, with no relaxation or search of their own, so a very low barrier can come out negative. They start from r²SCAN's state, or for a foreign guest from V to Ni afresh, with a moment on it.", "search": "The learned potential PET-MAD-S 1.6 let the guest fall, up to six times, to any lower state that it found within 2 Å or behind a barrier under 0.3 eV. It then pulled it in up to 16 directions until it rested in a well 2 Å or more away, and relaxed up to six of those paths. r²SCAN ran up to four of the lowest. From r²SCAN's start, another learned potential then made bands to up to 32 points around the guest, and r²SCAN ran up to three of the lowest. Where r²SCAN met a lower start, both searches proposed again from there, for up to six rounds in all. r²SCAN's lowest band from the last start that moves the guest 1.8 Å or more is given, with any that ends in a well preferred.", "definitions": "The solution energy is the cell's with the guest, less the host's and that of an atom of the guest's element. Where the host relaxed to a lower state once the guest was taken out, that state is the reference (host_settled_by_eV). The barrier is the path's top over its start, and the top over the element is the sum of those two. Any settling of the glass along the path counts in its top and end. An element's reference is its crystal, relaxed in each functional: body-centred cubic Na. A rate is (kT/h) exp(−barrier/kT), with that prefactor assumed, for a guest that is already at the start. It ignores the hop back, and so is no rate of diffusion. Neighbours lie within 0.45 Å of the sum of the two covalent radii. Charges and volumes are Bader's, and are null where the program warned of unstable basins at or beside the guest, and for Be, whose charges proved erratic. Moments are Hirshfeld's, and in a host that is otherwise no magnet a small one on the cell alone may be an artefact. atoms_near lists those within 3.6 Å of the guest, by their x, y and z from it in Å. band is at the one k-point, and gives each image's distance of the guest from its start in Å, and its energy in eV. Of the other bands, an unfinished one was usually stopped as too high, so its top is no saddle, and one to no well ends under 0.05 eV below its top. band's_warnings are the program's own codes. estimated_change_at_a_relaxed_volume_eV comes from the pressures and the bulk modulus, and isn't included in any value.", "lab_check": "This missed its check. It rests on three loose measurements of Cu's activation energy, with a mark of 25% on average. The last probably includes the energy of solution, and our mean top over the element is 58% under it. We found no value that we could use for amorphous Ta–N, Ta–Si–N, Ti–Si–N, W–N or a carbide. In 32 scored cases in metallic glasses the same barrier was on average 53% off, and too low in all. So these single hops' barriers and rates shouldn't be taken for those of long-range diffusion. No solution energy was checked.", "known_errors": "Sites differ, so in nitrides and carbides a case's mean solution energy has a standard error of about 0.24 eV (34% of its typical size), and its mean barrier one of 0.23 eV (18%). In other hosts those are 0.16 eV (26%) and 0.18 eV (16%). A missed path leaves a barrier too high, and a missed site leaves a solution energy too high and usually its barrier too low. A settling of the glass that no run exposed counts as binding, and leaves a solution energy too low. The later rounds of the search lowered the first round's top by over 0.1 eV in 161 of 791 voids. In 5% of hops the motion across the top is chiefly the host's, so the barrier of the guest's own step may differ. In 15 cases, a search twice as hard from another seed moved 90 solution energies by a mean of 0.24 eV (31% of their mean size): 22 down and 14 up by over 0.1 eV, and at worst by 2.0. It moved 88 barriers by a mean of 0.29 eV (22% of their mean size): 22 down and 24 up by over 0.1 eV, and at worst by 2.5. It moved those 15 cases' mean barriers by a mean of 0.16 eV (12% of their mean size). Going from the one k-point to the mesh moved 1309 barriers of voids and vacancies by a mean of 0.05 eV (5% of their mean size), and a 3×3×3 mesh then moved 16 voids' barriers by a mean of 0.02 eV (1% of their mean size). VASP's r²SCAN, on the same structures, differed from 23 barriers by a mean of 0.005 eV (0.5% of their mean size). The test of a top's order left 13 voids' barriers unchanged, 12 of them in metallic glasses. Three more, in trial cells of nitrides, gave no comparison, as the repeat found a lower start. No larger cell was tried.", "the_host": {"cells": "3 periodic cells with no surface, chosen from four or five for a low energy and no strong Bragg peak, though so small a cell can be partly ordered or demixed. Learned potentials quenched them from the melt (NEP89, under 1 GPa, at about 40 and 200 K/ps). The learned PET-MAD-S 1.6 annealed each briefly and kept whichever of 470 or more local disturbances, swaps of unlike atoms among them, lowered it, and r²SCAN relaxed it to about zero stress. Such a glass can still settle further, and a deposited film can be more porous, less pure or crystalline.", "atoms_in_a_cell": {"C": 36, "Mo": 72}, "in_r²SCAN_without_spin": {"density_g_cm3": 9.02, "one_cell's_rough_bulk_modulus_GPa": 280, "states_at_the_Fermi_level_per_eV_and_atom": 0.53, "mean_Bader_charges_e": {"C": -1.48, "Mo": 0.74}}}, "over_the_voids": {"solution_energy_eV": {"count": 6, "mean": {"PBEsol": 3.01, "RPBE": 3.0}, "r²SCAN's_range": [1.88, 4.42], "r²SCAN's_standard_error": 0.42, "methods'_agreement_beyond_0.05_eV": {"on_each_member's_sign": {"agree": 6, "disagree": 0}, "on_each_pair's_order": {"agree": 14, "disagree": 1}}}, "barrier_eV": {"count": 6, "mean": {"r²SCAN": 2.11, "PBEsol": 2.06, "RPBE": 2.02}, "r²SCAN's_range": [0.79, 3.02], "r²SCAN's_standard_error": 0.41, "methods'_agreement_beyond_0.05_eV": {"on_each_member's_sign": {"agree": 6, "disagree": 0}, "on_each_pair's_order": {"agree": 12, "disagree": 0, "too_close_to_tell": 3}}}, "top_over_the_element_eV": {"count": 6, "mean": {"r²SCAN": 4.88, "PBEsol": 5.06, "RPBE": 5.02}, "r²SCAN's_range": [6.68], "r²SCAN's_standard_error": 0.49, "methods'_agreement_beyond_0.05_eV": {"on_each_member's_sign": {"agree": 6, "disagree": 0}, "on_each_pair's_order": {"agree": 15, "disagree": 0}}}}, "voids": [{"cell": 1, "solution_energy_eV": {"r²SCAN": 1.88, "PBEsol": 2.24, "RPBE": 2.15}, "barrier_eV": {"r²SCAN": 3.01, "PBEsol": 2.99, "RPBE": 3.05}, "top_over_the_element_eV": {"r²SCAN": 4.89, "PBEsol": 5.22, "RPBE": 5.2}, "end_over_start_eV": {"r²SCAN": 0.75, "PBEsol": 0.87, "RPBE": 0.71}, "log10_of_the_hop's_rate_per_s": {"100 °C": {"r²SCAN": -27.8, "PBEsol": -27.4, "RPBE": -28.3, "spread": 0.9}, "400 °C": {"r²SCAN": -9.4, "PBEsol": -9.2, "RPBE": -9.7, "spread": 0.5}}, "in_r²SCAN": {"start's_distance_from_the_void_Å": 1.7, "at_the_start": {"neighbours": {"C": {"count": 2, "shortest_Å": 2.27, "mean_Å": 2.35}, "Mo": {"count": 12, "shortest_Å": 2.54, "mean_Å": 3.1}}, "charge_e": 0.75, "volume_Å³": 6.9, "moment_μB": 0.0}, "host_atoms_displaced_over_1_Å_at_the_start": {"C": 1, "Mo": 2}, "rise_in_the_cell's_pressure_on_insertion_GPa": 3.68, "estimated_change_at_a_relaxed_volume_eV": {"solution_energy": -0.2, "barrier": 0.07}, "at_the_top": {"neighbours": {"C": {"count": 4, "shortest_Å": 2.34, "mean_Å": 2.54}, "Mo": {"count": 9, "shortest_Å": 2.45, "mean_Å": 2.98}}, "charge_e": 0.75, "volume_Å³": 6.7, "moment_μB": 0.0, "atoms_near": "C -1.83 -0.31 1.42; C -0.32 -0.78 -2.25; Mo 0.74 1.85 -1.43; Mo -1.43 -1.96 -0.95; C 0.26 -2.62 0.07; Mo -0.38 -1.77 1.93; Mo 1.89 1.52 1.23; C -1.35 2.37 -0.64; Mo -0.57 0.98 2.65; Mo 1.54 -1.90 -1.81; Mo -0.29 3.12 1.03; C -3.26 -0.43 -1.31"}, "moving_most_across_the_top": "the guest", "at_the_end": {"neighbours": {"C": {"count": 3, "shortest_Å": 2.35, "mean_Å": 2.38}, "Mo": {"count": 10, "shortest_Å": 2.67, "mean_Å": 3.01}}, "charge_e": 0.76, "volume_Å³": 6.7, "moment_μB": 0.0}, "jump_Å": 2.9, "neighbours_left_behind": 8, "other_atoms_that_moved_over_1_Å": ["Mo 2.5"], "band": [[0.0, 0.0], [0.5, 0.73], [0.2, 0.83], [1.0, 1.7], [1.3, 2.28], [1.3, 2.99], [1.1, 3.22], [1.9, 2.68], [2.3, 1.76], [2.6, 1.06], [2.9, 0.78]], "other_bands'_tops_eV": ["4.22", "4.36 (unfinished)", "4.39 (unfinished)", "5.07 (unfinished)", "5.34 (unfinished)"], "moved_with_spin": false, "rise_in_the_cell's_pressure_from_start_to_top_GPa": -0.76}}, {"cell": 1, "solution_energy_eV": {"r²SCAN": 2.44, "PBEsol": 2.79, "RPBE": 2.78}, "barrier_eV": {"r²SCAN": 2.99, "PBEsol": 3.0}, "top_over_the_element_eV": {"r²SCAN": 5.43, "PBEsol": 5.8, "RPBE": 5.56}, "end_over_start_eV": {"r²SCAN": 2.8, "PBEsol": 2.76, "RPBE": 2.66}, "log10_of_the_hop's_rate_per_s": {"100 °C": {"r²SCAN": -27.6, "PBEsol": -27.7, "RPBE": -24.5, "spread": 3.2}, "400 °C": {"r²SCAN": -9.3, "PBEsol": -9.3, "RPBE": -7.6, "spread": 1.7}}, "in_r²SCAN": {"start's_distance_from_the_void_Å": 0.5, "at_the_start": {"neighbours": {"C": {"count": 3, "shortest_Å": 2.22, "mean_Å": 2.43}, "Mo": {"count": 11, "shortest_Å": 2.57, "mean_Å": 2.91}}, "charge_e": 0.73, "volume_Å³": 6.2, "moment_μB": 0.0}, "host_atoms_displaced_over_1_Å_at_the_start": {"C": 1}, "rise_in_the_cell's_pressure_on_insertion_GPa": 3.17, "estimated_change_at_a_relaxed_volume_eV": {"solution_energy": -0.15, "barrier": -0.16}, "at_the_top": {"neighbours": {"C": {"count": 2, "shortest_Å": 2.23, "mean_Å": 2.38}, "Mo": {"count": 8, "shortest_Å": 2.45, "mean_Å": 2.83}}, "charge_e": 0.71, "volume_Å³": 6.7, "moment_μB": 0.0}, "moving_most_across_the_top": "the guest", "at_the_end": {"neighbours": {"C": {"count": 3, "shortest_Å": 2.32, "mean_Å": 2.43}, "Mo": {"count": 10, "shortest_Å": 2.52, "mean_Å": 2.99}}, "charge_e": 0.73, "volume_Å³": 6.5, "moment_μB": 0.0}, "jump_Å": 2.31, "neighbours_left_behind": 7, "other_atoms_that_moved_over_1_Å": ["Mo 1.3", "Mo 1.0"], "band": [[0.0, 0.0], [0.0, 0.12], [0.1, 0.31], [0.2, 0.52], [0.5, 1.54], [0.7, 2.37], [1.2, 2.85], [1.8, 2.96], [1.9, 2.95], [2.2, 2.78], [2.3, 2.72]], "other_bands'_tops_eV": ["3.02", "3.09 (unfinished)", "3.20 (unfinished)", "3.75 (unfinished)", "3.76 (unfinished)"], "moved_with_spin": false, "rise_in_the_cell's_pressure_from_start_to_top_GPa": 1.41}}, {"cell": 2, "solution_energy_eV": {"r²SCAN": 4.42, "PBEsol": 4.57, "RPBE": 4.72}, "barrier_eV": {"r²SCAN": 0.79, "PBEsol": 0.71, "RPBE": 0.63}, "top_over_the_element_eV": {"r²SCAN": 5.21, "PBEsol": 5.28, "RPBE": 5.34}, "end_over_start_eV": {"r²SCAN": -1.35, "RPBE": -1.4}, "log10_of_the_hop's_rate_per_s": {"100 °C": {"r²SCAN": 2.2, "PBEsol": 3.3, "RPBE": 4.4, "spread": 2.2}, "400 °C": {"r²SCAN": 7.2, "PBEsol": 7.8, "RPBE": 8.4, "spread": 1.2}}, "in_r²SCAN": {"start's_distance_from_the_void_Å": 1.2, "at_the_start": {"neighbours": {"C": {"count": 4, "shortest_Å": 2.24, "mean_Å": 2.48}, "Mo": {"count": 10, "shortest_Å": 2.43, "mean_Å": 2.78}}, "charge_e": 0.72, "volume_Å³": 5.8, "moment_μB": 0.0}, "host_atoms_displaced_over_1_Å_at_the_start": {"C": 1}, "rise_in_the_cell's_pressure_on_insertion_GPa": 2.51, "estimated_change_at_a_relaxed_volume_eV": {"solution_energy": -0.09, "barrier": -0.04}, "at_the_top": {"neighbours": {"C": {"count": 2, "shortest_Å": 2.32, "mean_Å": 2.36}, "Mo": {"count": 9, "shortest_Å": 2.39, "mean_Å": 2.81}}, "charge_e": 0.69, "volume_Å³": 6.1, "moment_μB": 0.0, "atoms_near": "C 0.38 -1.55 1.69; Mo 1.85 -1.50 -0.17; C -0.17 -1.26 -2.04; Mo -1.21 1.93 1.03; Mo -2.07 0.08 -1.46; Mo 0.63 0.59 -2.43; Mo -1.68 -1.11 1.73; Mo 0.78 0.34 2.59; Mo 2.18 1.89 -0.12; C -2.91 0.17 0.45; C -1.40 0.75 2.74; C 0.31 3.18 0.24; C -1.28 1.51 -2.80; Mo -0.19 -3.41 0.88; Mo -0.87 3.05 -1.56"}, "moving_most_across_the_top": "the guest", "at_the_end": {"neighbours": {"C": {"count": 3, "shortest_Å": 2.24, "mean_Å": 2.43}, "Mo": {"count": 11, "shortest_Å": 2.55, "mean_Å": 2.97}}, "charge_e": 0.74, "volume_Å³": 6.4, "moment_μB": 0.0}, "jump_Å": 3.59, "neighbours_left_behind": 10, "other_atoms_that_moved_over_1_Å": ["C 1.8", "Mo 1.1", "Mo 1.0"], "band": [[0.0, 0.0], [0.3, 0.25], [1.1, 0.64], [1.8], [2.3, 0.68], [2.6, 0.27], [2.7, 0.18], [3.0, -0.38], [3.4, -1.02], [3.6, -1.32]], "other_bands'_tops_eV": ["0.96", "1.15 (unfinished)", "1.19 (unfinished)", "1.30 (unfinished)", "1.49 (unfinished)"], "moved_with_spin": false, "rise_in_the_cell's_pressure_from_start_to_top_GPa": 0.46}}, {"cell": 2, "took_the_site_of_a_host_atom": "Mo", "solution_energy_eV": {"r²SCAN": 3.66, "PBEsol": 3.78, "RPBE": 3.71}, "barrier_eV": {"r²SCAN": 3.02, "PBEsol": 2.98, "RPBE": 2.93}, "top_over_the_element_eV": {"r²SCAN": 6.68, "PBEsol": 6.75, "RPBE": 6.63}, "end_over_start_eV": {"r²SCAN": -0.47, "PBEsol": -0.62, "RPBE": -0.46}, "log10_of_the_hop's_rate_per_s": {"100 °C": {"r²SCAN": -27.9, "PBEsol": -27.3, "RPBE": -26.7, "spread": 1.2}, "400 °C": {"r²SCAN": -9.5, "PBEsol": -9.1, "RPBE": -8.8, "spread": 0.7}}, "in_r²SCAN": {"start's_distance_from_the_void_Å": 2.3, "at_the_start": {"neighbours": {"C": {"count": 4, "shortest_Å": 2.16, "mean_Å": 2.42}, "Mo": {"count": 11, "shortest_Å": 2.55, "mean_Å": 3.05}}, "charge_e": 0.77, "volume_Å³": 6.6, "moment_μB": 0.0}, "host_atoms_displaced_over_1_Å_at_the_start": {"Mo": 2}, "rise_in_the_cell's_pressure_on_insertion_GPa": 3.92, "estimated_change_at_a_relaxed_volume_eV": {"solution_energy": -0.22, "barrier": -0.1}, "at_the_top": {"neighbours": {"C": {"count": 5, "shortest_Å": 2.29, "mean_Å": 2.46}, "Mo": {"count": 8, "shortest_Å": 2.32, "mean_Å": 2.78}}, "charge_e": 0.74, "volume_Å³": 6.0, "moment_μB": 0.0}, "moving_most_across_the_top": "the guest", "at_the_end": {"neighbours": {"C": {"count": 3, "shortest_Å": 2.4, "mean_Å": 2.6}, "Mo": {"count": 9, "shortest_Å": 2.63, "mean_Å": 2.84}}, "charge_e": 0.73, "volume_Å³": 6.6, "moment_μB": 0.0}, "jump_Å": 2.96, "neighbours_left_behind": 11, "other_atoms_that_moved_over_1_Å": ["Mo 2.3", "C 1.2"], "band": [[0.0, 0.0], [0.3, 0.26], [0.8, 0.95], [1.2, 1.78], [1.3, 2.63], [1.2, 3.02], [1.8, 2.46], [2.6, 1.34], [2.9, 0.23], [2.9, -0.41], [3.0, -0.62]], "other_bands'_tops_eV": ["3.40 (unfinished)", "4.74 (unfinished)"], "proposed_paths_that_gave_no_band": 1, "moved_with_spin": false, "rise_in_the_cell's_pressure_from_start_to_top_GPa": 0.79}}, {"cell": 3, "doubts": ["Some of these results are doubtful; see the notes after them."], "barrier_eV": {"PBEsol": 1.48, "RPBE": 1.41}, "end_over_start_eV": {"PBEsol": 1.37, "RPBE": 1.33}, "log10_of_the_hop's_rate_per_s": {"100 °C": {"r²SCAN": -7.3, "PBEsol": -7.1, "RPBE": -6.2, "spread": 1.1}, "400 °C": {"r²SCAN": 2.0, "PBEsol": 2.1, "RPBE": 2.6, "spread": 0.6}}, "in_r²SCAN": {"start's_distance_from_the_void_Å": 0.6, "at_the_start": {"neighbours": {"C": {"count": 5, "shortest_Å": 2.29, "mean_Å": 2.42}, "Mo": {"count": 10, "shortest_Å": 2.57, "mean_Å": 2.98}}, "charge_e": 0.76, "volume_Å³": 6.2, "moment_μB": 0.0, "atoms_near": "C -1.56 0.02 1.67; C 2.23 0.74 0.47; C -1.67 -1.60 -0.63; C -1.00 2.08 -0.67; Mo 1.67 -1.17 1.57; Mo -1.06 0.34 -2.33; Mo 1.03 2.20 -0.92; C 1.05 0.64 -2.30; Mo 0.02 -2.68 -0.94; Mo -1.23 -2.05 1.63; Mo 0.01 0.43 2.99; Mo -1.82 2.06 1.46; Mo -3.08 -0.41 0.19; Mo 3.00 0.49 -1.60"}, "host_atoms_displaced_over_1_Å_at_the_start": {"C": 3}, "rise_in_the_cell's_pressure_on_insertion_GPa": 2.58, "estimated_change_at_a_relaxed_volume_eV": {"solution_energy": -0.09, "barrier": -0.04}, "at_the_top": {"neighbours": {"C": {"count": 4, "shortest_Å": 2.17, "mean_Å": 2.46}, "Mo": {"count": 8, "shortest_Å": 2.45, "mean_Å": 2.83}}, "charge_e": 0.72, "volume_Å³": 6.2, "moment_μB": 0.0}, "moving_most_across_the_top": "the guest", "at_the_end": {"neighbours": {"C": {"count": 4, "shortest_Å": 2.28, "mean_Å": 2.53}, "Mo": {"count": 10, "shortest_Å": 2.49, "mean_Å": 2.95}}, "charge_e": 0.73, "volume_Å³": 6.3, "moment_μB": 0.0}, "jump_Å": 2.42, "neighbours_left_behind": 8, "other_atoms_that_moved_over_1_Å": [], "band": [[0.0, 0.0], [0.2, 0.11], [0.0, 0.0], [0.4, 0.23], [1.1, 1.06], [1.9, 1.45], [2.2, 1.42], [2.4, 1.37]], "other_bands'_tops_eV": ["1.62 (to no well)", "2.44 (unfinished)", "3.93 (unfinished)"], "moved_with_spin": false, "rise_in_the_cell's_pressure_from_start_to_top_GPa": 0.5}, "notes_on_the_results": {"doubts": ["The guest was still finding lower places when its search ended, so fewer ways out of the last were tried."]}}, {"cell": 3, "doubts": ["Some of these results are doubtful; see the notes after them."], "log10_of_the_hop's_rate_per_s": {"100 °C": {"r²SCAN": -5.4, "PBEsol": -3.2, "RPBE": -5.0, "spread": 2.2}, "400 °C": {"r²SCAN": 3.0, "PBEsol": 4.2, "RPBE": 3.2, "spread": 1.2}}, "in_r²SCAN": {"start's_distance_from_the_void_Å": 3.1, "at_the_start": {"neighbours": {"C": {"count": 3, "shortest_Å": 2.42, "mean_Å": 2.5}, "Mo": {"count": 11, "shortest_Å": 2.63, "mean_Å": 3.12}}, "charge_e": 0.77, "volume_Å³": 7.2, "moment_μB": 0.0}, "host_atoms_displaced_over_1_Å_at_the_start": {"C": 2, "Mo": 3}, "rise_in_the_cell's_pressure_on_insertion_GPa": 4.58, "estimated_change_at_a_relaxed_volume_eV": {"solution_energy": -0.3, "barrier": 0.1}, "at_the_top": {"neighbours": {"C": {"count": 3, "shortest_Å": 2.31, "mean_Å": 2.52}, "Mo": {"count": 11, "shortest_Å": 2.58, "mean_Å": 3.02}}, "charge_e": 0.74, "volume_Å³": 6.7, "moment_μB": 0.0}, "moving_most_across_the_top": "C, 4.8 Å from the guest", "at_the_end": {"neighbours": {"C": {"count": 3, "shortest_Å": 2.29, "mean_Å": 2.5}, "Mo": {"count": 11, "shortest_Å": 2.57, "mean_Å": 3.02}}, "charge_e": 0.74, "volume_Å³": 6.6, "moment_μB": 0.0}, "jump_Å": 1.92, "neighbours_left_behind": 7, "other_atoms_that_moved_over_1_Å": ["Mo 1.3"], "band": [[0.0, 0.0], [0.3, 0.11], [0.5, 0.3], [0.6, 0.69], [1.1, 0.82], [1.5, 1.16], [1.8, 1.15], [1.8, 1.1], [1.9, 1.28], [1.9, 1.15], [1.9, 1.1]], "other_bands'_tops_eV": ["2.53 (unfinished)", "2.62 (unfinished)", "6.38 (unfinished)"], "moved_with_spin": false, "rise_in_the_cell's_pressure_from_start_to_top_GPa": -0.85}, "notes_on_the_results": {"doubts": ["The motion across the top is chiefly that of other atoms, so the barrier of the hopping atom's own step may differ."]}}], "run_times": ["a search for paths on the learned potential PET-MAD-S 1.6 (109 atoms): 6,276 s on 16 vCPUs (AMD EPYC).", "r²SCAN relaxations and elastic bands in our DFT code, for a guest in a void, 16 runs (109 atoms): 38 to 77 s each on one H100.", "searches for saddles and their ends with a learned potential, and not DFT, 9 runs (109 atoms): 20 to 103 s each on one shared H100.", "searches for lower electronic states, and single points in r²SCAN, PBEsol and RPBE, in our DFT code, 8 runs (108 to 109 atoms): 29 to 98 s each on one H100.", "a search for paths on the learned potential PET-MAD-S 1.6 (109 atoms): 1,887 s on 4 vCPUs (AMD EPYC).", "r²SCAN relaxation of an element's crystal in our DFT code (1 atoms): 8 s on 8 vCPUs (AMD EPYC).", "PBEsol relaxation of an element's crystal in our DFT code (1 atoms): 6 s on 8 vCPUs (AMD EPYC).", "RPBE relaxation of an element's crystal in our DFT code (1 atoms): 7 s on 8 vCPUs (AMD EPYC).", "searches for lower electronic states, and single points in r²SCAN, PBEsol and RPBE, in our DFT code (108 atoms): 27 s on one H200."]}